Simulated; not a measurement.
{"formula": "Au6ZnGe", "space_group": "I4/mmm", "property": "Bader charges", "method": {"name": "r²SCAN, with Bader's analysis of the density", "program": "our DFT code", "known_error": "In our tests on over 100 crystals, our DFT code's and VASP's mean charges of an element differed by 0.01 e in the median, and by about 0.3 e at most, in perchlorates, where our DFT code's match a calculation with all the electrons."}, "notes": ["Sites are numbered by element in the order of the structure's list, and are given only where an element's atoms differ by 0.05 e or more.", "A Bader charge is not an oxidation state: in a salt it's usually smaller, and in an alloy it also counts how the atoms share the space.", "Our own script averages the atoms' charges, and gives any maximum of the density on a bond between two like atoms of a non-metal or metalloid to those atoms.", "Electrons between the atoms, as in an electride, count as an atom's unless the density has a maximum there.", "The values leave out spin–orbit coupling."], "structure": {"cell": {"a": 4.968, "c": 11.334}, "sites": [["Au", "4e", 0, 0, 0.2434], ["Au", "8g", 0, 0.5, 0.1222], ["Zn", "2a", 0, 0, 0], ["Ge", "2b", 0, 0, 0.5]], "relaxed_in": "r²SCAN", "starting_structure": "a calculated one from the Alexandria database"}, "values": {"mean_charges_e": {"Au": -0.2, "Zn": 0.69, "Ge": 0.52}, "charges_of_unlike_sites_e": {"Au1": -0.12, "Au2": -0.24}, "mean_basin_volumes_Å3": {"Au": 18.9, "Zn": 11.9, "Ge": 14.9}}, "ground_state": {"method": "r²SCAN", "program": "our DFT code", "energy_above_hull_meV_per_atom": 86, "magnetic_order": "none"}, "notes_on_the_results": {"notes": ["The remaining notes are on the crystal's structure and ground state.", "The crystal's relaxation began in space group Fmmm with 8 atoms in the primitive cell, and ended within 0.03 Å of the higher symmetry of space group I4/mmm."]}, "run_times": {"this_property": ["Our DFT code, r²SCAN single point with Bader charges (8 atoms, 600 k-points): 28 s on 4 vCPUs (AMD EPYC)."]}}